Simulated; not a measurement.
{"formula": "MgZn7Se8", "space_group": "F-43m", "property": "a dopant's or impurity's charge states, levels and formation energy", "of": {"defect": "P on Mg's site"}, "series": ["Guests on Mg's site in MgZn7Se8 (F-43m)", "P on Mg's site in different crystals"], "results": {"r²SCAN": {"method": {"name": "r²SCAN supercell at one k-point, searched from several starting structures in PBEsol, corrected for its size, and set against HSE06's band edges, with the energies of the states that are stable or nearly so from a larger supercell of 128 atoms", "program": "VASP 6.6.1 for the supercells and the alignment of the band edges, and our DFT code for the host's permittivities, gap in HSE06 and competing phases, with our own scripts for the search, the relaxations and the size correction", "known_error": "As it's run here, against 16 measured levels of s and p elements on a site (12 in Si or Ge), this method was 0.09 eV off on average, or 7% of the gap (34% at worst), where guessing mid-gap is 31% off. That passed our mark. It gave no value for 2 more. The tests of the method as it's run here weren't blind: the calculation, and our rules for which values count, were refined after results on those cases had been seen, though nothing was fitted to them. Formation energies were checked only for 8 interstitial 3d metals in Si, and were 0.43 eV (16%) from measured ones on average, and mostly too low.", "formation_energies": "They are VASP's, all shifted by under 0.01 eV, which is our DFT code's difference from it on single points at a charge of +1, each with its own elements. That is because VASP's PAW files here are lighter."}, "values": {"host_band_gap_in_HSE06_eV": 2.5, "stable_charges": [3, 2, 1, 0, -1], "transition_levels": [{"charges": "+3/+2", "above_valence_band_eV": 0.31, "below_conduction_band_eV": 2.19}, {"charges": "+2/+1", "above_valence_band_eV": 0.53, "below_conduction_band_eV": 1.97}, {"charges": "+1/0", "above_valence_band_eV": 1.65, "below_conduction_band_eV": 0.84}, {"charges": "0/-1", "above_valence_band_eV": 2.19, "below_conduction_band_eV": 0.3}], "formation_energy_with_fermi_level_at_valence_band_top_eV": {"+3": 0.03, "+2": 0.34, "+1": 0.86, "0": 2.52, "-1": 4.71}, "formation_energy_with_fermi_level_in_mid_gap_eV": 2.11, "growth_for_these_energies": {"favours_the_defect": "most", "chemical_potentials_from_elements_at_0_K_eV": {"P": 0.0, "Mg": -2.59}, "in_equilibrium_with": ["the phases into which the crystal would decompose, in its place", "elemental P", "solid Mg₂P₂Se₆ from the Materials Project", "solid MgSe from the Materials Project"]}, "unpaired_electrons": {"+3": 0, "+2": 1, "+1": 0, "0": 1, "-1": 0}, "capture_of_a_carrier": {"charge_before": 0, "captures": "hole", "zero_phonon_line_eV": 1.65, "relaxation_energy_eV": 0.82, "mean_phonon_energy_meV": 11, "huang_rhys_factor": 77.6, "classical_barrier_to_nonradiative_capture_eV": 0.21, "emission_peak_if_radiative_eV": 0.83, "emission_width_at_300_K_eV": 0.49}}, "bader_charges": {"method": "Bader's partition of r²SCAN's density in our DFT code, on VASP's structures and spins, in units of e. They are usually much smaller than formal charges.", "by_the_cell's_charge": {"+3": {"guest": 0.52, "atom_that_it_replaces": 1.64, "nearest_neighbours": [{"element": "Se", "count": 4, "mean_charge": -0.45, "in_the_perfect_crystal": -1.04}]}, "+2": {"guest": 0.47, "atom_that_it_replaces": 1.64, "nearest_neighbours": [{"element": "Se", "count": 4, "mean_charge": -0.54, "in_the_perfect_crystal": -1.04}]}, "+1": {"guest": 0.47, "atom_that_it_replaces": 1.64, "nearest_neighbours": [{"element": "Se", "count": 4, "mean_charge": -0.64, "in_the_perfect_crystal": -1.04}]}, "0": {"guest": 0.28, "atom_that_it_replaces": 1.64, "nearest_neighbours": [{"element": "Se", "count": 3, "mean_charge": -0.68, "in_the_perfect_crystal": -1.04}]}, "−1": {"guest": 0.06, "atom_that_it_replaces": 1.64, "nearest_neighbours": [{"element": "Zn", "count": 1, "mean_charge": 0.76, "in_the_perfect_crystal": 0.84}, {"element": "Se", "count": 3, "mean_charge": -0.72, "in_the_perfect_crystal": -1.04}]}}}, "second_code": {"method": "Our DFT code repeated the stable states in r²SCAN as single points on VASP's structures and spins, with its own PAW files and its own energies of the elements. It then searched each for a lower electronic state, with the spin free and the atoms held. The structures, the band edges, any change in a larger supercell and any hydrogen-like estimate are taken from the first calculation, so those aren't checked.", "levels_above_valence_band": {"(+3/+2)": {"VASP_eV": 0.31, "dft_eV": 0.33, "difference_as_percent_of_the_gap": 0.8}, "(+2/+1)": {"VASP_eV": 0.53, "dft_eV": 0.54, "difference_as_percent_of_the_gap": 0.4}, "(+1/0)": {"VASP_eV": 1.65, "dft_eV": 1.67, "difference_as_percent_of_the_gap": 0.7}, "(0/−1)": {"VASP_eV": 2.19, "dft_eV": 2.19, "difference_as_percent_of_the_gap": -0.3}}, "formation_energy_from_the_elements_in_mid_gap": {"VASP_eV": 4.7, "dft_eV": 4.7, "difference_as_percent": 0.0}, "search_by_charge": {"+3": "It found no state more than 0.05 eV lower.", "+2": "It found no state more than 0.05 eV lower.", "+1": "It found no state more than 0.05 eV lower.", "0": "It found no state more than 0.05 eV lower.", "−1": "It found no state more than 0.05 eV lower."}}, "g0w0": {"method": "Our DFT code ran G₀W₀ from r²SCAN, without spin–orbit coupling, on the host's own cell, with a k-mesh of 2×2×2, and on the defect's closed shells, with the supercell's 64 sites and one k-point. A closed shell's quasiparticle gives the level with the atoms held, and our own code corrects that for the cell's size, taking its charge as a point. VASP's energy of the relaxation that follows is added where an electron leaves, and subtracted where one arrives. A level that takes several electrons at once is the mean of its steps. These levels weren't converged in the cell's size or checked against measurements, and a d or f level can depend strongly on the functional from which G₀W₀ starts.", "host's_gap_eV": 2.88, "levels": {"(+3/+2)": {"r²SCAN's_level_as_percent_of_HSE06's_gap": 12, "G₀W₀'s_level_above_its_valence_band_eV": 0.57, "as_percent_of_its_gap": 20, "steps": [{"from_charge": 3, "to_charge": 2, "G₀W₀'s_level_with_the_atoms_held_eV": 1.16, "r²SCAN's_relaxation_energy_eV": 0.55, "change_in_a_larger_supercell_eV": -0.04}]}, "(+2/+1)": {"r²SCAN's_level_as_percent_of_HSE06's_gap": 21, "G₀W₀'s_level_above_its_valence_band_eV": 0.69, "as_percent_of_its_gap": 24, "steps": [{"from_charge": 1, "to_charge": 2, "G₀W₀'s_level_with_the_atoms_held_eV": 0.36, "r²SCAN's_relaxation_energy_eV": 0.41, "change_in_a_larger_supercell_eV": -0.07}]}, "(+1/0)": {"r²SCAN's_level_as_percent_of_HSE06's_gap": 66, "G₀W₀'s_level_above_its_valence_band_eV": 1.96, "as_percent_of_its_gap": 68, "steps": [{"from_charge": 1, "to_charge": 0, "G₀W₀'s_level_with_the_atoms_held_eV": 2.97, "r²SCAN's_relaxation_energy_eV": 1.04, "change_in_a_larger_supercell_eV": 0.03}]}, "(0/−1)": {"r²SCAN's_level_as_percent_of_HSE06's_gap": 88, "G₀W₀'s_level_above_its_valence_band_eV": 2.38, "as_percent_of_its_gap": 83, "steps": [{"from_charge": -1, "to_charge": 0, "G₀W₀'s_level_with_the_atoms_held_eV": 1.52, "r²SCAN's_relaxation_energy_eV": 0.83, "change_in_a_larger_supercell_eV": 0.03}]}}}}, "HSE06": {"method": {"name": "HSE06 supercell at one k-point, with the atoms relaxed from where r²SCAN left them after a search in PBEsol, and corrected for its size, with r²SCAN's changes of energy in a larger supercell of 128 atoms", "program": "Our DFT code, after the semilocal runs in VASP 6.6.1, with our own scripts for the search, the relaxations and the size correction", "known_error": "As it's run here, against 18 measured levels of s and p elements on a site (13 in Si or Ge), this method was 0.08 eV off on average, or 9% of the gap (36% at worst), and mostly too high, where guessing mid-gap is 32% off. That passed our mark. The tests of the method as it's run here weren't blind: the calculation, and our rules for which values count, were refined after results on those cases had been seen, though nothing was fitted to them."}, "values": {"host_band_gap_eV": 2.5, "stable_charges": [3, 2, 1, 0, -1], "transition_levels": [{"charges": "+3/+2", "above_valence_band_eV": 0.51, "below_conduction_band_eV": 1.99}, {"charges": "+2/+1", "above_valence_band_eV": 0.57, "below_conduction_band_eV": 1.92}, {"charges": "+1/0", "above_valence_band_eV": 1.69, "below_conduction_band_eV": 0.8}, {"charges": "0/-1", "above_valence_band_eV": 2.21, "below_conduction_band_eV": 0.29}], "capture_of_a_carrier": {"charge_before": 0, "captures": "hole", "zero_phonon_line_eV": 1.69, "relaxation_energy_eV": 0.88, "mean_phonon_energy_meV": 11, "huang_rhys_factor": 82.2, "classical_barrier_to_nonradiative_capture_eV": 0.19, "emission_peak_if_radiative_eV": 0.81, "emission_width_at_300_K_eV": 0.51}}}, "DD-RSH-CAM": {"method": {"name": "DD-RSH-CAM supercell at one k-point, with the atoms relaxed from where r²SCAN left them after a search in PBEsol, and corrected for its size, with r²SCAN's changes of energy in a larger supercell of 128 atoms", "program": "Our DFT code, after the semilocal runs in VASP 6.6.1, with our own scripts for the search, the relaxations and the size correction", "known_error": "As it's run here, against 16 measured levels of s and p elements on a site (13 in Si or Ge), this method was 0.10 eV off on average, or 10% of the gap (42% at worst), and mostly too high, where guessing mid-gap is 31% off. That passed our mark. It gave no value for 2 more. The tests of the method as it's run here weren't blind: the calculation, and our rules for which values count, were refined after results on those cases had been seen, though nothing was fitted to them."}, "values": {"host_band_gap_eV": 3.2, "stable_charges": [3, 2, 1, 0, -1], "transition_levels": [{"charges": "+3/+2", "above_valence_band_eV": 0.84, "below_conduction_band_eV": 2.36}, {"charges": "+2/+1", "above_valence_band_eV": 0.91, "below_conduction_band_eV": 2.29}, {"charges": "+1/0", "above_valence_band_eV": 2.02, "below_conduction_band_eV": 1.18}, {"charges": "0/-1", "above_valence_band_eV": 2.64, "below_conduction_band_eV": 0.56}], "capture_of_a_carrier": {"charge_before": 0, "captures": "hole", "zero_phonon_line_eV": 2.02, "relaxation_energy_eV": 0.91, "mean_phonon_energy_meV": 11, "huang_rhys_factor": 79.6, "classical_barrier_to_nonradiative_capture_eV": 0.34, "emission_peak_if_radiative_eV": 1.11, "emission_width_at_300_K_eV": 0.51}}}}, "agreement": "The functionals r²SCAN, HSE06 and DD-RSH-CAM agree that this defect can turn positive (a donor level) or negative (an acceptor level), and that it is stable at a charge of +3, +2, +1, 0 and −1. A level counts here however deep it is, and needn't dope the crystal. Of the levels that can be compared, (+3/+2) differs most: r²SCAN, HSE06 and DD-RSH-CAM put it 12%, 20% and 26% of the way up their gaps, and differ by 14% of the gap. These results aren't independent: the hybrids start from r²SCAN's structures and spins, or from each other's, and try no other charge, and r²SCAN takes HSE06's band edges.", "formation_energy_from_the_elements_in_mid_gap": {"about": "The guest comes from its element at 0 K, and any atom that it replaces returns to its own, so no compound limits their chemical potentials. The Fermi level is in the middle of HSE06's gap, and each method has its own lowest charge there. The elements have r²SCAN's structures and magnetic orders in each method, but for weak moments and moves worth under 0.05 eV, and any change that r²SCAN found in a larger supercell is added in each. Unless it's noted otherwise, the r²SCAN and rev-vdW-DF2 values are VASP's, shifted by our DFT code's difference from it on single points in r²SCAN. The HSE06 value comes from the same code and supercells as its levels, with no dispersion forces. The rev-vdW-DF2 value comes from single points in VASP on r²SCAN's structures and spins, at each charge within 0.5 eV of the lowest in r²SCAN. HSE06's and rev-vdW-DF2's formation energies haven't been checked against measurements.", "r²SCAN": {"program": "VASP, shifted towards our DFT code", "charge": 1, "energy_eV": 4.7}, "HSE06": {"program": "our DFT code", "charge": 1, "energy_eV": 4.68, "by_charge_with_fermi_level_at_valence_band_top_eV": {"+3": 2.35, "+2": 2.86, "+1": 3.44, "0": 5.13, "−1": 7.34}}, "rev-vdW-DF2": {"program": "VASP, shifted towards our DFT code", "charge": 1, "energy_eV": 4.07}, "agreement": {"on_the_sign": "they agree", "spread_eV": 0.63, "spread_as_percent_of_the_mean_size": 14}}, "explaining_quantities": {"about": "These are for the first supercell, and the charges that came out stable, except those whose energy is only an estimate. Each functional relaxes from the last one's structure, and stops once it's predicted to gain under 8 meV more (16 in r²SCAN, after its first step), so distances may be a few hundredths of an Å off its own minimum, or still the last one's. One k-point can split bonds that should be equal, by as much as 6% for a soft centre in a narrow gap, and so a splitting of that size doesn't show a real distortion. A guest's move off its site may be false too. Orbitals are Kohn–Sham ones at the supercell's one k-point, which misses the band edges, and count from that functional's own valence-band top with no correction for the cell's charge, so they aren't transition levels. The nearest atoms needn't all be bonded.", "host_band_edges_on_r²SCAN's_structure_with_the_mean_potentials_aligned": {"r²SCAN": {"valence_band_top_eV": 0.0, "conduction_band_bottom_eV": 1.95}, "HSE06": {"valence_band_top_eV": -0.34, "conduction_band_bottom_eV": 2.16}}, "host_static_permittivity_in_r²SCAN_principal_values": [9.2, 9.2, 9.2], "r²SCAN": {"moments_and_shares": "within VASP's atomic spheres", "nearest_atoms_of_the_replaced_atom_Å": {"Se": [2.52, 2.52, 2.52, 2.52]}, "by_charge": {"+3": {"no_atom_moved_in_this_functional": true, "nearest_atoms_Å": {"Se": [2.27, 2.28, 2.28, 2.28]}, "guest_off_its_site_Å": 0.0, "largest_move_of_a_host_atom_Å": 0.25, "the_cell's_moment_μB": 0, "highest_filled_orbital": {"eV": -0.25, "percent_on_the_guest": 0}, "lowest_empty_orbital": {"eV": 1.06, "percent_on_the_guest": 23}}, "+2": {"nearest_atoms_Å": {"Se": [2.37, 2.43, 2.44, 2.44]}, "guest_off_its_site_Å": 0.01, "largest_move_of_a_host_atom_Å": 0.16, "the_cell's_moment_μB": 1, "moment_on_the_guest_μB": 0.13, "highest_filled_orbital": {"eV": 0.39, "percent_on_the_guest": 19}, "lowest_empty_orbital": {"eV": 0.89, "percent_on_the_guest": 20}}, "+1": {"nearest_atoms_Å": {"Se": [2.42, 2.55, 2.56, 2.57]}, "guest_off_its_site_Å": 0.1, "largest_move_of_a_host_atom_Å": 0.2, "the_cell's_moment_μB": 0, "highest_filled_orbital": {"eV": 0.45, "percent_on_the_guest": 16}, "lowest_empty_orbital": {"eV": 2.32, "percent_on_the_guest": 39}}, "0": {"nearest_atoms_Å": {"Se": [2.5, 2.51, 2.51, 3.13]}, "guest_off_its_site_Å": 0.88, "largest_move_of_a_host_atom_Å": 0.27, "the_cell's_moment_μB": 1, "moment_on_the_guest_μB": 0.33, "highest_filled_orbital": {"eV": 0.84, "percent_on_the_guest": 37}, "lowest_empty_orbital": {"eV": 2.03, "percent_on_the_guest": 51}}, "-1": {"nearest_atoms_Å": {"Zn": [2.37], "Se": [2.49, 2.56, 2.6]}, "guest_off_its_site_Å": 0.86, "largest_move_of_a_host_atom_Å": 1.07, "the_cell's_moment_μB": 0, "highest_filled_orbital": {"eV": 1.06, "percent_on_the_guest": 30}, "lowest_empty_orbital": {"eV": 2.67, "percent_on_the_guest": 20}}}}, "HSE06": {"moments_and_shares": "Hirshfeld's and Voronoi's, in our DFT code", "nearest_atoms_of_the_replaced_atom_Å": {"Se": [2.52, 2.52, 2.52, 2.52]}, "by_charge": {"+3": {"nearest_atoms_Å": {"Se": [2.25, 2.25, 2.25, 2.25]}, "guest_off_its_site_Å": 0.0, "largest_move_of_a_host_atom_Å": 0.28, "the_cell's_moment_μB": 0, "highest_filled_orbital": {"eV": -0.28, "percent_on_the_guest": 0}, "lowest_empty_orbital": {"eV": 1.89, "percent_on_the_guest": 17}}, "+2": {"nearest_atoms_Å": {"Se": [2.33, 2.41, 2.41, 2.41]}, "guest_off_its_site_Å": 0.03, "largest_move_of_a_host_atom_Å": 0.22, "the_cell's_moment_μB": 1, "moment_on_the_guest_μB": 0.13, "highest_filled_orbital": {"eV": 0.64, "percent_on_the_guest": 16}, "lowest_empty_orbital": {"eV": 1.54, "percent_on_the_guest": 16}}, "+1": {"nearest_atoms_Å": {"Se": [2.39, 2.52, 2.53, 2.54]}, "guest_off_its_site_Å": 0.12, "largest_move_of_a_host_atom_Å": 0.26, "the_cell's_moment_μB": 0, "highest_filled_orbital": {"eV": 0.66, "percent_on_the_guest": 14}, "lowest_empty_orbital": {"eV": 2.96, "percent_on_the_guest": 39}}, "0": {"nearest_atoms_Å": {"Se": [2.48, 2.48, 2.47, 3.13]}, "guest_off_its_site_Å": 0.9, "largest_move_of_a_host_atom_Å": 0.3, "the_cell's_moment_μB": 1, "moment_on_the_guest_μB": 0.57, "highest_filled_orbital": {"eV": 0.9, "percent_on_the_guest": 34}, "lowest_empty_orbital": {"eV": 2.53, "percent_on_the_guest": 51}}, "-1": {"nearest_atoms_Å": {"Zn": [2.4], "Se": [2.45, 2.55, 2.57]}, "guest_off_its_site_Å": 0.85, "largest_move_of_a_host_atom_Å": 1.06, "the_cell's_moment_μB": 0, "highest_filled_orbital": {"eV": 1.14, "percent_on_the_guest": 29}, "lowest_empty_orbital": {"eV": 3.29, "percent_on_the_guest": 13}}}}, "DD-RSH-CAM": {"moments_and_shares": "Hirshfeld's and Voronoi's, in our DFT code", "nearest_atoms_of_the_replaced_atom_Å": {"Se": [2.51, 2.51, 2.51, 2.51]}, "by_charge": {"+3": {"nearest_atoms_Å": {"Se": [2.23, 2.23, 2.23, 2.23]}, "guest_off_its_site_Å": 0.0, "largest_move_of_a_host_atom_Å": 0.28, "the_cell's_moment_μB": 0, "highest_filled_orbital": {"eV": -0.28, "percent_on_the_guest": 0}, "lowest_empty_orbital": {"eV": 2.44, "percent_on_the_guest": 17}}, "+2": {"nearest_atoms_Å": {"Se": [2.32, 2.39, 2.39, 2.39]}, "guest_off_its_site_Å": 0.03, "largest_move_of_a_host_atom_Å": 0.23, "the_cell's_moment_μB": 1, "moment_on_the_guest_μB": 0.13, "highest_filled_orbital": {"eV": 0.78, "percent_on_the_guest": 16}, "lowest_empty_orbital": {"eV": 2.09, "percent_on_the_guest": 16}}, "+1": {"nearest_atoms_Å": {"Se": [2.37, 2.51, 2.51, 2.52]}, "guest_off_its_site_Å": 0.13, "largest_move_of_a_host_atom_Å": 0.27, "the_cell's_moment_μB": 0, "highest_filled_orbital": {"eV": 0.79, "percent_on_the_guest": 15}, "lowest_empty_orbital": {"eV": 3.53, "percent_on_the_guest": 38}}, "0": {"nearest_atoms_Å": {"Se": [2.46, 2.46, 2.46, 3.12]}, "guest_off_its_site_Å": 0.92, "largest_move_of_a_host_atom_Å": 0.32, "the_cell's_moment_μB": 1, "moment_on_the_guest_μB": 0.56, "highest_filled_orbital": {"eV": 1.01, "percent_on_the_guest": 34}, "lowest_empty_orbital": {"eV": 3.1, "percent_on_the_guest": 50}}, "-1": {"nearest_atoms_Å": {"Zn": [2.43], "Se": [2.43, 2.54, 2.55]}, "guest_off_its_site_Å": 0.85, "largest_move_of_a_host_atom_Å": 1.01, "the_cell's_moment_μB": 0, "highest_filled_orbital": {"eV": 1.32, "percent_on_the_guest": 30}, "lowest_empty_orbital": {"eV": 3.96, "percent_on_the_guest": 18}}}}}, "structure": {"host": {"relaxed_in": "r²SCAN", "relaxed_by": "our DFT code", "cell": {"a": 11.404}, "sites": [["Mg", "4a", 0, 0, 0], ["Zn", "4b", 0.5, 0.5, 0.5], ["Zn", "24g", 0.0001, 0.25, 0.25], ["Se", "16e", 0.128, 0.128, 0.128], ["Se", "16e", 0.6251, 0.6251, 0.6251]], "starting_structure": "an ordered model of a disordered alloy, made by putting other elements into a structure from the Materials Project or the Crystallography Open Database and relaxing it with the learned potential PET-OMat"}, "defect_in_r²SCAN": {"supercell_vectors_Å": [[0.0, 11.404, 0.0], [-11.404, 0.0, 0.0], [0.0, 0.0, 11.404]], "the_16_nearest_atoms_from_the_guest_by_charge_Å": {"+3": [["Se", -1.31, -1.31, 1.31], ["Se", 1.32, 1.32, 1.3], ["Se", 1.32, -1.31, -1.32], ["Se", -1.31, 1.32, -1.32], ["Zn", 2.89, 0.12, -2.89], ["Zn", 0.12, 2.89, -2.89], ["Zn", 2.89, -0.12, 2.89], ["Zn", 2.89, -2.89, 0.11], ["Zn", -2.89, -0.11, -2.89], ["Zn", 2.89, 2.89, -0.12], ["Zn", -0.12, -2.89, -2.89], ["Zn", -2.89, 2.89, 0.12], ["Zn", -2.9, -2.89, -0.11], ["Zn", -0.12, 2.9, 2.89], ["Zn", 0.11, -2.9, 2.9], ["Zn", -2.9, 0.12, 2.9]], "+2": [["Se", -1.37, -1.37, 1.37], ["Se", 1.39, 1.39, 1.44], ["Se", -1.44, 1.39, -1.39], ["Se", 1.39, -1.44, -1.39], ["Zn", 2.87, 0.04, -2.87], ["Zn", 0.05, 2.87, -2.87], ["Zn", 2.87, 2.87, -0.05], ["Zn", -2.89, -2.89, -0.09], ["Zn", 0.09, -2.89, 2.89], ["Zn", -0.09, -2.9, -2.88], ["Zn", -2.9, -0.09, -2.88], ["Zn", 2.88, -0.09, 2.9], ["Zn", 2.88, -2.9, 0.09], ["Zn", -0.09, 2.88, 2.9], ["Zn", -2.89, 0.09, 2.89], ["Zn", -2.9, 2.88, 0.09]], "+1": [["Se", -1.4, -1.4, 1.4], ["Se", 1.4, 1.4, 1.61], ["Se", -1.62, 1.4, -1.4], ["Se", 1.41, -1.62, -1.41], ["Zn", 2.78, 2.78, 0.06], ["Zn", -0.07, 2.78, -2.79], ["Zn", 2.78, -0.08, -2.79], ["Zn", -2.89, -2.89, -0.04], ["Zn", 0.04, -2.89, 2.89], ["Zn", -2.89, 0.04, 2.89], ["Zn", 2.83, -0.1, 2.96], ["Zn", -2.96, -0.1, -2.83], ["Zn", -0.1, 2.84, 2.97], ["Zn", -0.09, -2.97, -2.84], ["Zn", -2.97, 2.84, 0.1], ["Zn", 2.84, -2.97, 0.09]], "0": [["Se", -2.06, 1.01, -1.01], ["Se", 1.01, 1.01, 2.06], ["Se", 1.01, -2.06, -1.01], ["Se", -1.81, -1.81, 1.81], ["Zn", 2.37, -0.52, -2.37], ["Zn", 2.37, 2.37, 0.53], ["Zn", -0.53, 2.37, -2.37], ["Se", 0.91, 3.76, -0.91], ["Se", 3.76, 0.91, -0.91], ["Se", 0.91, 0.91, -3.76], ["Zn", -3.4, -0.55, -2.36], ["Zn", 2.36, -0.55, 3.4], ["Zn", -3.4, 2.36, 0.55], ["Zn", -0.55, 2.37, 3.4], ["Zn", -0.55, -3.4, -2.37], ["Zn", 2.37, -3.41, 0.54]], "-1": [["Zn", -1.7, 1.62, 0.3], ["Se", -0.98, -1.98, 1.15], ["Se", -1.18, 0.94, -2.07], ["Se", 2.05, 0.91, 1.31], ["Se", 1.92, -2.04, -1.67], ["Zn", 0.6, 2.31, 2.68], ["Zn", -2.4, -0.63, 2.64], ["Zn", 0.51, 2.22, -3.22], ["Se", -0.83, 3.7, 1.22], ["Zn", 3.38, 2.21, -0.29], ["Se", -3.8, 0.78, 1.2], ["Zn", -2.31, -3.44, -0.36], ["Zn", -2.39, -0.71, -3.33], ["Se", -0.9, 0.82, 4.0], ["Zn", 0.59, -3.41, 2.48], ["Zn", 3.43, -0.64, 2.57]]}}}, "notes": {"on all the methods": ["Charges from +3 to −1 were calculated, in a supercell of 64 atoms whose images lie 11.4 Å apart. There, at one mean-value k-point, away from Γ, VASP relaxed 61 defect structures with PBEsol, and then, with r²SCAN, the best at each charge that the defect held. A relaxation stops, often at its first step in the second functional, once it is predicted to gain under 4 meV more in the first or 8 meV in the second (16 after its first step), and that gain is counted. One that runs out of steps may have up to 50 meV left. The size correction (after Kumagai and Oba) uses a static permittivity of 9.2. Of the structures in PBEsol, 36 began from random distortions, at charges of +3, +2, +1, 0 and −1. Where PBEsol left other forms near the best there, the lowest few were relaxed in r²SCAN too. Last, five in PBEsol began from the best structure of a nearby charge. That stage, with its finds carried to nearby charges, lowered the first supercell's own state by 0.24 eV at −1. Since the first supercell's size can decide between close structures, three more of them, at charges of 0 and −1, were relaxed in r²SCAN in a larger one too. No clearly lower state came of that.", "Only the nearest neighbours are listed, so longer bonds may be left out.", "Every value leaves out spin–orbit coupling, which in r²SCAN narrows the host's gap by 0.12 eV (6%).", "The host was relaxed with its symmetry kept. On a coarser k-mesh that both codes took, VASP's gap with the supercell's PAW files differs from our DFT code's in HSE06 by −0.019 eV (−0.7%), and in DD-RSH-CAM by −0.023 eV (−0.7%).", "DD-RSH-CAM's share of exact exchange comes from the electronic permittivity in r²SCAN, and wasn't made self-consistent. Fitted to the screening in the random-phase approximation on r²SCAN's bands, its inverse range is 1.22 Å⁻¹.", "The search can still miss a lower structure. In 91 settled defects of a random sample, twelve further random starting structures at each charge that they held lowered the least energy at some Fermi level by over 0.1 eV in 11, in r²SCAN's first supercell. The median of those falls was 0.4 eV (17% of the gap), and the largest 1.9 eV. Counting unstable charges too, 27 of 424 states fell by over 0.1 eV. This record's values include no such further random structures.", "At a charge of −1, the stage with random starts replaced the search's earlier state, for a gain of under 0.5 eV. That earlier state may not have gone on to any larger supercell or hybrid, where it could be the lower. ", "To scale any error here, 0.1 eV is 4% of this crystal's gap in HSE06. The tests and other runs of ours that the methods' notes cite mostly used earlier builds of the programs."], "on r²SCAN": ["Aligned by the mean electrostatic potential, HSE06's valence-band top lies 0.34 eV below r²SCAN's, and its conduction-band bottom 0.20 eV above r²SCAN's, whose gap is 1.95 eV with the supercell's settings. Unless it is said below, a deep level stays put while those edges move, so its depth changes by that edge's shift.", "With r²SCAN, VASP also relaxed the states that are stable or nearly so in a larger supercell, of 128 atoms whose images lie 16.1 Å apart, and corrected them likewise. That changed their energies by +0.17 eV at +3, +0.13 eV at +2, +0.06 eV at +1, +0.08 eV at 0 and +0.12 eV at −1. The results include those changes, while the structures and the relaxation that follows a capture are the first cell's. Any other charge takes the change of the nearest one that was repeated. Counting from the valence-band top, the first cell alone gave (+3/+2) at 0.35 eV; (+2/+1) at 0.60 eV; (+1/0) at 1.63 eV; (0/−1) at 2.16 eV.", "At a charge of +3, it has 4 Se at 2.28 Å, where Mg had 4 Se at 2.53 Å. At a charge of +2, with one unpaired electron and 85% of the atoms' spin on four Se and one P, it has 4 Se at 2.37 to 2.44 Å, where Mg had 4 Se at 2.53 Å. At a charge of +1, it has 4 Se at 2.42 to 2.57 Å, where Mg had 4 Se at 2.53 Å. At a charge of 0, with one unpaired electron and 61% of the atoms' spin on one P, it has 3 Se at 2.51 Å, where Mg had 4 Se at 2.53 Å (of which 1 Se is now 3.13 Å away), and lies 0.9 Å off the site. At a charge of −1, it has 1 Zn at 2.37 Å and 3 Se at 2.49 to 2.60 Å, where Mg had 4 Se at 2.53 Å (of which 1 Se is now 3.26 Å away), and lies 0.9 Å off the site, and one Zn atom has moved 1.1 Å towards the defect's site.", "These energies put the crystal 8 meV per atom above its competing phases of other formulas, which is within the functional's error, so it is taken as level with them, which narrows the chemical potentials' range or fixes them.", "At a charge of 0 the defect can capture a hole from the valence-band top, which frees 1.65 eV. The atoms then move, by 5.4 amu^½ Å in mass-weighted distance, and give 0.82 eV to phonons, so the emission peaks at 0.83 eV. Of that relaxation, 0.06 eV is the correction for the cell's size, mostly for the ions' polarisation beyond it. The motion and its forces are only those within the cell. By the forces that set off that motion, the phonons' mean energy is 11 meV, and so the Huang–Rhys factor is 78. That makes the band 0.22 eV wide at half its height in the cold, and 0.49 eV at 300 K. The two states' parabolas cross 0.21 eV up, which is the classical barrier to capture without light. Any error in HSE06's gap passes into these energies. Stiff modes rule the phonons' mean energy, so the Huang–Rhys factor is a lower bound. In our tests of an earlier version of this method in GaN, emission peaks were 0.15 to 0.9 eV too low, or 4 to 26% of its gap.", "The size correction reaches 1.6 eV in the first supercell, so the energy at a charge of +3 is less sure. The level (+3/+2) lies inside r²SCAN's own valence band, and would leave the gap if it moved with that edge to HSE06's. The charge +2 is stable by only 0.11 eV, which is within this method's error, so it may not be stable at all. HSE06 often makes so wide a gap too narrow, by a few tenths of an eV or, in the widest, by over 2 eV, so levels may lie further from one edge or both than is given, and one just inside the true gap may be missed. The edges' error also passes into the formation energies of charged states, and of those with a shallow or localised carrier.", "The chemical potentials rest on energies at 0 K in r²SCAN, by our DFT code, of the elements, the host and any competing phases, each relaxed within its symmetry and searched for lower magnetic states in small cells. Those phases were picked from lists of known and predicted crystals by earlier calculations and learned potentials' estimates, so one may have been missed. Unmeasured cells that seem to be only the host with a little of the guest weren't counted."], "on HSE06": ["Our DFT code then relaxed the perfect cell and five of the defect's structures in HSE06, on the same lattice. The perfect cell's atoms hardly moved. The valence-band top and the gap of 2.50 eV are HSE06's by our DFT code for the crystal's own cell, whose atoms were relaxed likewise, but on a k-mesh and with its symmetry kept. That hardly changed the gap.", "At each structure's end our DFT code searched for a lower electronic state, with the net spin free. The atoms were held in that search, so it can miss a state that is lower only once they have moved. For the states that count it found none more than 0.03 eV lower.", "With r²SCAN, VASP also relaxed the states that are stable or nearly so in a larger supercell, of 128 atoms whose images lie 16.1 Å apart, and corrected them likewise. That changed their energies by +0.17 eV at +3, +0.13 eV at +2, +0.06 eV at +1, +0.08 eV at 0 and +0.12 eV at −1. HSE06 wasn't run in that cell, and its energies at those charges are given the same changes. Any other charge takes the change of the nearest one that was repeated.", "As the Fermi level rises through the gap, the defect's charge goes from +3 to +2, then +1, then 0, then −1. (+3/+2) lies 0.51 eV above the valence-band top and 1.99 eV below the conduction-band bottom. (+2/+1) lies 0.57 eV above the valence-band top and 1.92 eV below the conduction-band bottom. (+1/0) lies 1.69 eV above the valence-band top and 0.80 eV below the conduction-band bottom. (0/−1) lies 2.21 eV above the valence-band top and 0.29 eV below the conduction-band bottom.", "Counting from the valence-band top, the study from r²SCAN's energies, in the same gap, has (+3/+2) at 0.31 eV; (+2/+1) at 0.53 eV; (+1/0) at 1.65 eV; (0/−1) at 2.19 eV.", "At a charge of +3, it has 4 Se at 2.25 Å, where Mg had 4 Se at 2.53 Å. At a charge of +2, with one unpaired electron and 79% of the atoms' spin on four Se and one P, it has 4 Se at 2.33 to 2.41 Å, where Mg had 4 Se at 2.53 Å. At a charge of +1, it has 4 Se at 2.39 to 2.54 Å, where Mg had 4 Se at 2.53 Å. At a charge of 0, with one unpaired electron and 57% of the atoms' spin on one P, it has 3 Se at 2.47 Å, where Mg had 4 Se at 2.53 Å (of which 1 Se is now 3.13 Å away), and lies 0.9 Å off the site. At a charge of −1, it has 1 Zn at 2.40 Å and 3 Se at 2.45 to 2.57 Å, where Mg had 4 Se at 2.53 Å (of which 1 Se is now 3.21 Å away), and lies 0.8 Å off the site, and one Zn atom has moved 1.1 Å towards the defect's site.", "The defect's own relaxation in HSE06 gained 0.02 eV at +3, 0.02 eV at +2, 0.02 eV at +1, 0.03 eV at 0 and 0.02 eV at −1.", "At a charge of 0 the defect can capture a hole from the valence-band top, which frees 1.69 eV. The atoms then move, by 5.4 amu^½ Å in mass-weighted distance, and give 0.88 eV to phonons, so the emission peaks at 0.81 eV. Of that relaxation, 0.06 eV is the correction for the cell's size, mostly for the ions' polarisation beyond it. The motion and its forces are only those within the cell. By the forces that set off that motion, the phonons' mean energy is 11 meV, and so the Huang–Rhys factor is 82. That makes the band 0.23 eV wide at half its height in the cold, and 0.51 eV at 300 K. The two states' parabolas cross 0.19 eV up, which is the classical barrier to capture without light. Any error in HSE06's gap passes into these energies. Stiff modes rule the phonons' mean energy, so the Huang–Rhys factor is a lower bound. This hybrid's light, as it's calculated here, wasn't checked against measurement.", "The charge +2 is stable by only 0.03 eV, which is within this method's error, so it may not be stable at all. HSE06 often makes so wide a gap too narrow, by a few tenths of an eV or, in the widest, by over 2 eV, so levels may lie further from one edge or both than is given, and one just inside the true gap may be missed."], "on DD-RSH-CAM": ["Our DFT code then relaxed the perfect cell and five of the defect's structures in DD-RSH-CAM, on the same lattice. The perfect cell's atoms moved by up to 0.01 Å, which gained 0.02 eV, and the defect's structures were given the same moves beforehand. The valence-band top and the gap of 3.20 eV are DD-RSH-CAM's by our DFT code for the crystal's own cell, whose atoms were relaxed likewise, but on a k-mesh and with its symmetry kept. That hardly changed the gap. DD-RSH-CAM's share of exact exchange falls from 100% at short range to 16% at long range, which is the inverse of the crystal's electronic permittivity, and is half way between at 0.4 Å.", "At each structure's end our DFT code searched for a lower electronic state, with the net spin free. The atoms were held in that search, so it can miss a state that is lower only once they have moved. For the states that count it found none more than 0.03 eV lower.", "With r²SCAN, VASP also relaxed the states that are stable or nearly so in a larger supercell, of 128 atoms whose images lie 16.1 Å apart, and corrected them likewise. That changed their energies by +0.17 eV at +3, +0.13 eV at +2, +0.06 eV at +1, +0.08 eV at 0 and +0.12 eV at −1. DD-RSH-CAM wasn't run in that cell, and its energies at those charges are given the same changes. Any other charge takes the change of the nearest one that was repeated.", "As the Fermi level rises through the gap, the defect's charge goes from +3 to +2, then +1, then 0, then −1. (+3/+2) lies 0.84 eV above the valence-band top and 2.36 eV below the conduction-band bottom. (+2/+1) lies 0.91 eV above the valence-band top and 2.29 eV below the conduction-band bottom. (+1/0) lies 2.02 eV above the valence-band top and 1.18 eV below the conduction-band bottom. (0/−1) lies 2.64 eV above the valence-band top and 0.56 eV below the conduction-band bottom.", "Counting from the valence-band top, the study from r²SCAN's energies, in HSE06's gap of 2.5 eV, has (+3/+2) at 0.31 eV; (+2/+1) at 0.53 eV; (+1/0) at 1.65 eV; (0/−1) at 2.19 eV. That puts (+3/+2) 2.19 eV, (+2/+1) 1.97 eV, (+1/0) 0.84 eV and (0/−1) 0.30 eV below HSE06's conduction-band bottom.", "At a charge of +3, it has 4 Se at 2.23 Å, where Mg had 4 Se at 2.52 Å. At a charge of +2, with one unpaired electron and 79% of the atoms' spin on four Se and one P, it has 4 Se at 2.32 to 2.39 Å, where Mg had 4 Se at 2.52 Å. At a charge of +1, it has 4 Se at 2.37 to 2.52 Å, where Mg had 4 Se at 2.52 Å. At a charge of 0, with one unpaired electron and 56% of the atoms' spin on one P, it has 3 Se at 2.46 Å, where Mg had 4 Se at 2.52 Å (of which 1 Se is now 3.12 Å away), and lies 0.9 Å off the site. At a charge of −1, it has 1 Zn at 2.43 Å and 3 Se at 2.43 to 2.55 Å, where Mg had 4 Se at 2.52 Å (of which 1 Se is now 3.20 Å away), and lies 0.9 Å off the site, and one Zn atom has moved 1.0 Å towards the defect's site.", "The defect's own relaxation in DD-RSH-CAM gained 0.02 eV at +3, 0.03 eV at +2, 0.03 eV at +1, 0.03 eV at 0 and 0.05 eV at −1.", "At a charge of 0 the defect can capture a hole from the valence-band top, which frees 2.02 eV. The atoms then move, by 5.5 amu^½ Å in mass-weighted distance, and give 0.91 eV to phonons, so the emission peaks at 1.11 eV. Of that relaxation, 0.07 eV is the correction for the cell's size, mostly for the ions' polarisation beyond it. The motion and its forces are only those within the cell. By the forces that set off that motion, the phonons' mean energy is 11 meV, and so the Huang–Rhys factor is 80. That makes the band 0.24 eV wide at half its height in the cold, and 0.51 eV at 300 K. The two states' parabolas cross 0.34 eV up, which is the classical barrier to capture without light. Any error in DD-RSH-CAM's gap passes into these energies. Stiff modes rule the phonons' mean energy, so the Huang–Rhys factor is a lower bound. This hybrid's light, as it's calculated here, wasn't checked against measurement.", "The charge +2 is stable by only 0.04 eV, which is within this method's error, so it may not be stable at all."]}, "run_times": ["HSE06 single point, with a search for lower states, in our DFT code, 2 runs (64 atoms): 121 to 235 s each on 8 vCPUs (AMD EPYC).", "HSE06 relaxation, with a search for lower states, in our DFT code, 6 runs (64 atoms): 91 to 1,166 s each on 8 vCPUs (AMD EPYC, Intel Xeon).", "HSE06 band edges of the host in our DFT code (16 atoms): 20 s on 16 vCPUs (AMD EPYC).", "HSE06 relaxation of the host's own cell in our DFT code (16 atoms): 105 s on 8 vCPUs (Intel Xeon).", "HSE06 band edges of the host in our DFT code (16 atoms): 64 s on 8 vCPUs (AMD EPYC).", "DD-RSH-CAM single point, with a search for lower states, in our DFT code, 2 runs (64 atoms): 181 to 280 s each on 8 vCPUs (AMD EPYC).", "DD-RSH-CAM relaxation, with a search for lower states, in our DFT code, 6 runs (64 atoms): 210 to 1,098 s each on 8 vCPUs (AMD EPYC, Intel Xeon).", "DD-RSH-CAM band edges of the host in our DFT code (16 atoms): 48 s on 16 vCPUs (AMD EPYC).", "DD-RSH-CAM relaxation of the host's own cell in our DFT code (16 atoms): 224 s on 8 vCPUs (Intel Xeon).", "DD-RSH-CAM band edges of the host in our DFT code (16 atoms): 260 s on 8 vCPUs (Intel Xeon).", "HSE06 single point of a reference in our DFT code, 2 runs (2 to 4 atoms): 9 to 17 s each on 8 vCPUs (AMD EPYC).", "r²SCAN single point, with a search for lower states, in our DFT code, 6 runs (64 atoms): 52 to 449 s each on 8 vCPUs (AMD EPYC, Intel Xeon).", "r²SCAN single point of a reference in our DFT code, 2 runs (2 to 4 atoms): 3 to 4 s each on 8 vCPUs (AMD EPYC).", "G₀W₀ of the host in our DFT code (16 atoms): 23 s on 16 vCPUs (AMD EPYC).", "G₀W₀ of a doped supercell in our DFT code, 3 runs (64 atoms): 83 to 100 s each on 16 vCPUs (AMD EPYC)."]}